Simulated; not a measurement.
{"material": "amorphous Si₉₅Al₅ oxynitride with 52% N", "family": "silicate glasses and oxynitrides", "design": {"base": "Si", "second": "Al", "second_percent": 5, "third": null, "third_percent": 0, "fourth": null, "fourth_percent": 0, "nitrogen": 52}, "nominal_atomic_percent": {"Al": 1.95, "N": 31.75, "O": 29.3, "Si": 37.0}, "method": "One cell of this glass, which learned potentials quenched from the melt and DFT then relaxed. One cell's values scatter about the glass's. Springs kept the hot anions from pairing. So fast a quench leaves more disorder than a real glass has, and the composition may really crystallise or unmix. VASP then calculated the cells in r²SCAN+rVV10 at one k-point, without spin. A cell counts as relaxed if no force is over 0.15 eV/Å. A learned potential proposes how the ions follow a strain or a field, and directions in which it slides are pinned. That can leave one cell's modulus a fifth too high. The moduli are Voigt's averages, an upper bound. Neighbours are counted within 1.32 times the cation's usual distance to its three nearest anions, and their means are over the cations. The mean bond length averages each kind of bond's median. The formation energy is from the elements' crystals and molecules, whose runs had their own cutoff and k-meshes, with no correction. The electrons' responses are plain r²SCAN's. The spectrum is of independent electrons on a finer mesh, with the empty bands raised by HSE06's shift. Tauc's line is fitted where α is 30,000 to 200,000 per cm, and no gap is given where it ends well below the cells' lowest transitions. The index is at 633 nm, from ε∞ in a finite field, with that spectrum's dispersion.", "check_against_measurements": {"summary": "Against measurements on dense films and bulk glasses of oxides and oxynitrides, this method's mean error, and its root-mean-square error in a change, were: density 1% low and 5% (45 cases); Young's modulus 18% low and 21% (29 cases); index 1% high and 3% (34 cases); dielectric constant κ 3% low and 37% (76 cases); Tauc gap 13% low and 23% (31 cases, and 1 with no value). Over amorphous materials of all sorts, they were 1% high and 2% for 50 bond lengths, and 1% high and 13% for 53 coordination numbers. No formation energy or thermal conductivity was compared.", "properties": {"density": {"bar": "met", "least_change_taken_as_resolved": "12%"}, "Young's modulus": {"bar": "missed, with an error in a change of 21% (23% among films), against a bar of 11% and 64% for predicting no change", "least_change_taken_as_resolved": "26%"}, "refractive index": {"bar": "missed, with an error in a change of 4.1% among films, against a bar of 3.5% and 19% for predicting no change", "least_change_taken_as_resolved": "7%"}, "dielectric constant κ": {"bar": "missed, with an error in a change of 37% (45% among films), against a bar of 15% and 90% for predicting no change", "least_change_taken_as_resolved": "57%"}, "Tauc gap": {"bar": "missed, with an error in a change of 23%, against a bar of 9% and 39% for predicting no change", "least_change_taken_as_resolved": "26%"}, "mean bond length": {"bar": "missed, with an error in a change of 2.7% among films, against a bar of 2% and 22% for predicting no change", "least_change_taken_as_resolved": "4%"}, "mean coordination number": {"bar": "missed, with an error in a change of 13% (15% among films), against a bar of 10% and 69% for predicting no change", "least_change_taken_as_resolved": "17%"}}}, "atoms_in_the_cell": {"Al": 2, "N": 32, "O": 29, "Si": 37}, "density_g_per_cm3": 2.854, "youngs_modulus_gpa": 186.448, "mean_coordination": 3.974, "mean_bond_length_angstrom": 1.698, "formation_energy_ev_per_atom": -1.87, "static_dielectric_constant": 6.794, "refractive_index": 1.811, "tauc_gap_ev": 5.293, "bulk_modulus_gpa": 125.488, "shear_modulus_gpa": 74.438, "electronic_dielectric_constant": 3.21, "hse06_gap_between_levels_at_gamma_ev": 4.289, "failures": [], "structure_from_the_learned_potential": {"cubic_cell_side_angstrom": 10.562, "positions_angstrom": {"Al": [[9.271, 7.673, 3.306], [0.214, 1.909, 8.16]], "N": [[4.61, 2.89, 9.993], [1.266, 8.476, 6.42], [2.834, 7.737, 4.681], [2.339, 7.313, 9.826], [6.441, 4.938, 5.648], [5.014, 8.407, 2.645], [0.079, 6.732, 3.955], [1.085, 0.489, 7.248], [0.183, 6.281, 8.535], [5.718, 0.415, 0.756], [4.245, 9.332, 6.802], [5.254, 8.042, 9.243], [10.515, 9.138, 9.016], [6.826, 0.18, 7.269], [9.246, 4.106, 4.632], [10.048, 7.472, 0.273], [0.765, 5.347, 0.671], [6.722, 8.038, 6.613], [0.157, 1.713, 5.017], [6.428, 4.874, 8.476], [2.803, 3.892, 1.394], [4.378, 6.511, 7.508], [0.91, 5.53, 5.911], [9.011, 0.516, 0.63], [2.777, 9.512, 2.578], [0.966, 9.795, 0.675], [8.824, 5.115, 7.154], [8.709, 1.437, 3.338], [2.305, 1.356, 2.659], [8.006, 7.152, 8.996], [1.243, 4.323, 3.26], [7.233, 9.914, 2.329]], "O": [[0.557, 1.381, 9.767], [8.716, 5.417, 1.817], [7.608, 7.283, 3.356], [9.251, 9.271, 6.773], [2.526, 2.49, 5.773], [8.392, 2.935, 1.18], [6.535, 4.301, 0.462], [7.644, 10.061, 4.936], [0.258, 2.375, 1.693], [2.687, 6.685, 2.23], [4.817, 0.438, 3.494], [4.611, 0.604, 8.702], [3.155, 0.665, 0.251], [7.987, 2.579, 6.106], [4.819, 1.466, 6.15], [9.16, 1.273, 8.052], [2.568, 10.559, 5.091], [6.859, 3.923, 3.098], [2.344, 4.537, 9.277], [7.5, 9.308, 10.131], [4.376, 3.893, 7.035], [8.904, 4.933, 9.904], [4.299, 5.579, 10.301], [6.627, 7.147, 0.91], [4.529, 3.591, 4.419], [6.967, 2.391, 8.843], [9.634, 9.343, 3.351], [0.37, 3.565, 7.729], [5.372, 5.933, 3.168]], "Si": [[9.696, 5.751, 0.556], [6.137, 3.596, 9.601], [1.671, 2.896, 2.329], [8.049, 4.341, 5.878], [6.766, 7.869, 10.0], [5.292, 8.01, 7.402], [0.158, 5.027, 4.393], [6.235, 7.208, 2.525], [3.358, 7.961, 3.027], [4.079, 2.869, 5.831], [0.227, 9.574, 7.266], [1.906, 5.279, 1.968], [5.096, 0.261, 7.211], [5.756, 4.627, 4.069], [4.575, 1.138, 10.217], [4.023, 6.844, 9.285], [7.692, 1.599, 7.604], [10.376, 0.063, 10.242], [7.581, 4.195, 1.675], [9.324, 1.797, 1.768], [1.401, 5.805, 9.675], [3.499, 4.114, 10.417], [0.008, 5.066, 7.296], [3.205, 0.279, 3.57], [7.411, 10.439, 0.711], [9.63, 7.584, 9.158], [8.362, 10.318, 3.537], [1.475, 1.251, 5.801], [1.216, 7.142, 5.255], [8.015, 5.49, 8.612], [5.396, 5.156, 7.111], [7.616, 9.407, 6.433], [2.222, 0.066, 1.419], [9.296, 2.343, 4.691], [5.546, 10.069, 2.334], [2.845, 8.996, 5.886], [1.032, 8.343, 10.377]]}}, "structure_relaxed_by_dft": {"cubic_cell_side_angstrom": 10.528, "positions_angstrom": {"Al": [[9.248, 7.647, 3.293], [0.223, 1.906, 8.144]], "N": [[4.595, 2.881, 9.954], [1.259, 8.443, 6.404], [2.827, 7.709, 4.664], [2.325, 7.297, 9.802], [6.406, 4.921, 5.621], [5.001, 8.373, 2.635], [0.091, 6.708, 3.929], [1.095, 0.489, 7.233], [0.179, 6.267, 8.505], [5.689, 0.42, 0.754], [4.239, 9.305, 6.773], [5.232, 8.024, 9.215], [10.48, 9.122, 8.993], [6.805, 0.167, 7.25], [9.212, 4.083, 4.619], [10.008, 7.453, 0.277], [0.757, 5.324, 0.665], [6.699, 7.994, 6.588], [0.131, 1.667, 4.994], [6.399, 4.852, 8.438], [2.8, 3.884, 1.4], [4.34, 6.496, 7.482], [0.901, 5.513, 5.892], [8.978, 0.52, 0.621], [2.776, 9.485, 2.574], [0.961, 9.774, 0.687], [8.794, 5.094, 7.129], [8.658, 1.438, 3.308], [2.321, 1.359, 2.679], [7.977, 7.14, 8.951], [1.243, 4.306, 3.259], [7.213, 9.867, 2.313]], "O": [[0.566, 1.395, 9.748], [8.686, 5.401, 1.829], [7.587, 7.251, 3.355], [9.222, 9.227, 6.751], [2.502, 2.476, 5.718], [8.396, 2.943, 1.153], [6.505, 4.283, 0.467], [7.627, 10.034, 4.917], [0.282, 2.339, 1.696], [2.673, 6.672, 2.206], [4.826, 0.414, 3.521], [4.585, 0.6, 8.671], [3.119, 0.691, 0.248], [7.944, 2.565, 6.096], [4.805, 1.471, 6.128], [9.145, 1.252, 8.022], [2.561, 10.515, 5.084], [6.839, 3.882, 3.091], [2.347, 4.524, 9.246], [7.48, 9.298, 10.073], [4.337, 3.881, 7.01], [8.863, 4.922, 9.877], [4.293, 5.569, 10.274], [6.622, 7.128, 0.897], [4.496, 3.579, 4.386], [6.96, 2.372, 8.832], [9.624, 9.317, 3.322], [0.375, 3.552, 7.704], [5.354, 5.902, 3.135]], "Si": [[9.66, 5.736, 0.562], [6.117, 3.583, 9.567], [1.684, 2.887, 2.338], [8.012, 4.327, 5.857], [6.748, 7.856, 9.956], [5.27, 7.983, 7.378], [0.15, 5.008, 4.379], [6.222, 7.186, 2.507], [3.352, 7.931, 3.016], [4.051, 2.864, 5.801], [0.226, 9.545, 7.247], [1.891, 5.264, 1.964], [5.082, 0.263, 7.184], [5.732, 4.602, 4.045], [4.548, 1.141, 10.184], [3.998, 6.834, 9.262], [7.673, 1.583, 7.584], [10.343, 0.073, 10.209], [7.559, 4.177, 1.67], [9.303, 1.792, 1.752], [1.394, 5.783, 9.637], [3.497, 4.105, 10.392], [0.008, 5.052, 7.272], [3.213, 0.273, 3.572], [7.38, 10.411, 0.702], [9.597, 7.567, 9.127], [8.34, 10.281, 3.514], [1.455, 1.236, 5.778], [1.216, 7.114, 5.237], [7.982, 5.477, 8.58], [5.359, 5.146, 7.083], [7.59, 9.364, 6.403], [2.211, 0.083, 1.431], [9.252, 2.327, 4.659], [5.53, 10.031, 2.33], [2.838, 8.954, 5.88], [1.027, 8.322, 10.369]]}}, "run_times": ["melt and quench on the learned potential PET-MAD-S 1.6 (with VASP's single points, to correct its pressure), 6 runs (100 to 103 atoms): 3,678 to 7,796 s each on 4 vCPUs (Intel Xeon).", "r²SCAN+rVV10 relaxation in VASP, 6 runs (100 to 103 atoms): 203 to 401 s each on 16 vCPUs (AMD EPYC).", "r²SCAN response to a field in VASP, 4 runs (100 to 103 atoms): 481 to 1,206 s each on 16 vCPUs (AMD EPYC, Intel Xeon).", "r²SCAN+rVV10 force constants in VASP, 4 runs (100 to 103 atoms): 347 to 858 s each on 16 vCPUs (AMD EPYC, Intel Xeon).", "r²SCAN+rVV10 elastic constants in VASP, 6 runs (100 to 103 atoms): 566 to 993 s each on 16 vCPUs (AMD EPYC, Intel Xeon).", "HSE06 levels in VASP, 4 runs (100 to 103 atoms): 84 to 143 s each on 16 vCPUs (AMD EPYC, Intel Xeon).", "r²SCAN optical spectrum in VASP, 4 runs (100 to 103 atoms): 413 to 658 s each on 16 vCPUs (AMD EPYC, Intel Xeon)."]}